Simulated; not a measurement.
{"formula": "Ni2IrTe6", "space_group": "P-31m", "property": "optical response and colour of a metal", "method": {"name": "r²SCAN+rVV10", "program": "dft", "known_error": "In our tests on 21 metals, its reflectance near 633 nm missed the measured one by 4 percentage points in the median, but by 19 to 28 in copper, TiN and AuAl₂, and in an earlier test by 38 in VN."}, "notes": ["The spectrum is that of independent particles, without local fields or spin–orbit coupling. The free electrons' damping isn't calculated, but taken as 0.1 eV. The transitions between bands are smeared by 0.1 eV, and their lifetimes, which would smooth peaks and dips, are left out.", "A reflectance is a flat surface's at normal incidence, and the colour is that of its mirror reflection in daylight. They and ε are means over polarisations. The film is free-standing and has that mean ε, and the sunlight is AM1.5G. The sphere is far smaller than the wavelength, and a value for a range is a mean over photon energy.", "Local fields would change ε most for light polarised perpendicular to its layers.", "The lowest plasmon is taken as the first energy at which ε₁ rises through zero with an ε₂ under 2, or under 5 if that zero is sharp. The strongest peak of energy loss can lie far higher. Over 8 eV ε₁ often grazes zero, so the plasmon can be many eV wide, and another zero could have counted. Its energy hasn't been tested against measurement."], "values": {"unscreened_plasma_energy_of_free_electrons_eV": 4.07, "least_unscreened_plasma_energy_over_polarisations_eV": 3.45, "polarisation_of_plasmon_and_onset": "across c", "lowest_plasmon_eV": 18.91, "interband_onset_eV": null, "reflectance_percent": {"450 nm": 53, "550 nm": 53, "633 nm": 56, "650 nm": 56}, "permittivity_at_633_nm": {"ε1": -1.3, "ε2": 21}, "interband_ε2": {"0.5 eV": 42, "0.75 eV": 33, "1 eV": 29, "1.25 eV": 29, "1.5 eV": 26, "2 eV": 20, "3 eV": 11, "5 eV": 6.7}, "plasmonic_quality_−ε1/ε2_at_633_nm": 0.06, "colour_CIELAB": {"L*": 78, "a*": 1, "b*": 1, "C*": 1}, "sunlight_absorbed_by_an_opaque_piece_percent": 42, "daylight_through_a_10_nm_film_percent": 24, "width_of_hyperbolic_range_eV": 0.0, "absorption_of_a_small_sphere_in_water_um2_per_um3": {"400 to 700 nm": 17, "700 to 1350 nm": 5.1}, "mean_interband_ε2_from_800_to_2500_nm": 31}, "structure": {"cell": {"a": 6.76, "c": 5.331}, "sites": [["Ni", "2c", "1/3", "2/3", 0], ["Ir", "1a", 0, 0, 0], ["Te", "6k", 0.3402, 0, 0.2436]], "relaxed_in": "r²SCAN+rVV10", "starting_structure": "a guess, made by putting other elements into another crystal's structure, and relaxing or resizing it with learned potentials"}, "ground_state": {"method": "r²SCAN+rVV10", "program": "dft", "energy_above_hull_meV_per_atom": 2, "magnetic_order": "none"}, "notes_on_the_results": {"notes": ["The free electrons' plasma energy is 4.07 eV (4.3 across c and 3.4 along c). The plasmon is given for light polarised across c, where the crystal conducts best. That polarisation's ε₁ first rises through zero at 4.40 eV, but with an ε₂ of 5.5 that is too damped to count as a plasmon. The lowest zero that is sharp, or has little loss, is the plasmon at 18.91 eV.", "For light polarised across c, the ε₂ of the transitions between bands is already over 1 at 0.3 eV, the lowest energy that is looked at, so no onset is given. A clear window, in which it stays under 1 just above the plasmon, is looked for only where the plasmon lies under 5 eV.", "At 633 nm, by axis, ε is −3.1 + 20i across c and 2.2 + 23i along c. Depending on the polarisation, it reflects 57% across c and 54% along c, a contrast of 2 points by the unrounded values.", "The absorption of a small sphere of it in water has no strong, clear peak between 0.5 and 5 eV, but rises to 61 μm² per μm³ by 5 eV. The sphere's plasmon needs ε₁ near −3.5 and a small ε₂.", "From 4.41 eV to 6.26 eV, ε₁ is negative for one polarisation and positive for another, and that is the widest of several such stretches. But to count as hyperbolic it has to be larger in size than ε₂ in both, and no such range is 0.05 eV wide. Within that stretch it comes nearest at 4.64 eV, where ε is 1.2 + 5.9i across c and −1.8 + 8.0i along c."]}, "run_times": {"this_property": ["r²SCAN+rVV10 single point with independent-particle optics (9 atoms, 324 k-points, 150 bands, k·p interpolation between the k-points): 1.9 min on 4 vCPUs (AMD EPYC)."]}}